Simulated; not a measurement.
{"formula": "Ta2CoIrSn2", "space_group": "Pm", "property": "Mössbauer parameters", "of": {"nucleus": "193Ir"}, "method": {"name": "r²SCAN", "program": "dft", "known_error": "These runs use's own PAW data, which differ from the ground state's."}, "notes": ["Spin–orbit coupling is left out, which can move the gradients at and beside Ta, Ir and Sn. In our tests it moved some heavy elements' by next to nothing, and Bi's in Bi₂Se₃ by over half.", "The remaining notes are on the crystal's structure and ground state.", "r²SCAN puts the magnetic metals Cr, Fe and Co too low in energy beside many of their compounds, so one that has been made can seem unstable, most of all where that element is among its competing phases.", "In an intermetallic compound, boride, carbide or silicide of a transition metal, the gap in r²SCAN can be too wide as well as too narrow.", "With spin–orbit coupling a gap in r²SCAN is usually too narrow, so it needn't be nearer the real one than the gap without."], "caution": "The crystal's structure or ground state is in some doubt; see the notes after the results.", "values": {"sites": {"Ir1": {"isomer_shift_mm_per_s": 1.27, "quadrupole_splitting_mm_per_s": 0.3, "Vzz_1e21_V_per_m2": 1.87, "asymmetry": 0.47, "Vzz_axis": "along its bonds to Sn and Ta"}, "Ir2": {"isomer_shift_mm_per_s": 1.29, "quadrupole_splitting_mm_per_s": 0.44, "Vzz_1e21_V_per_m2": 2.83, "asymmetry": 0.16, "Vzz_axis": "along its bonds to Sn and Ta"}, "Ir3": {"isomer_shift_mm_per_s": 1.31, "quadrupole_splitting_mm_per_s": -0.15, "Vzz_1e21_V_per_m2": -0.94, "asymmetry": 0.42, "Vzz_axis": "at 35° to its shortest bond (to Ta)"}, "Ir4": {"isomer_shift_mm_per_s": 1.3, "quadrupole_splitting_mm_per_s": 0.18, "Vzz_1e21_V_per_m2": 1.09, "asymmetry": 0.49, "Vzz_axis": "at 83° to its shortest bond (to Ta)"}}, "mean_isomer_shift_mm_per_s": 1.29}, "structure": {"cell": {"a": 7.437, "b": 4.284, "c": 14.217, "beta": 99.85}, "sites": [["Ta", "1a", 0, 0, 0], ["Ta", "1a", 0.243, 0, 0.7491], ["Ta", "1a", 0.4911, 0, 0.49], ["Ta", "1a", 0.7519, 0, 0.2496], ["Ta", "1b", 0.2416, 0.5, 0.2491], ["Ta", "1b", 0.4888, 0.5, 0.9974], ["Ta", "1b", 0.7439, 0.5, 0.7468], ["Ta", "1b", 0.9935, 0.5, 0.4897], ["Co", "1a", 0.0589, 0, 0.187], ["Co", "1a", 0.3045, 0, 0.9361], ["Co", "1a", 0.8079, 0, 0.4301], ["Co", "1b", 0.3045, 0.5, 0.4297], ["Ir", "1a", 0.5546, 0, 0.6819], ["Ir", "1b", 0.0558, 0.5, 0.6827], ["Ir", "1b", 0.558, 0.5, 0.1858], ["Ir", "1b", 0.8077, 0.5, 0.9363], ["Sn", "1a", 0.1207, 0, 0.3709], ["Sn", "1a", 0.3593, 0, 0.1206], ["Sn", "1a", 0.6079, 0, 0.8742], ["Sn", "1a", 0.8655, 0, 0.6114], ["Sn", "1b", 0.1293, 0.5, 0.8755], ["Sn", "1b", 0.3648, 0.5, 0.6117], ["Sn", "1b", 0.6214, 0.5, 0.3764], ["Sn", "1b", 0.8821, 0.5, 0.1273]], "relaxed_in": "r²SCAN", "starting_structure": "a calculated one from the Open Quantum Materials Database"}, "ground_state": {"method": "r²SCAN", "program": "dft", "energy_above_hull_meV_per_atom": 21, "magnetic_order": "none"}, "notes_on_the_results": {"notes": ["The parameters are for atoms at rest. Velocities are for the γ ray of 73 keV. The splitting has the sign of eQVzz, for the ground level's tabulated quadrupole moment Q of +751 mb (Stone, IAEA, INDC(NDS)-0833, 2021). A site's number counts its element's sites in the structure's order.", "By Löwdin's projections in the DFT code, Ir1's d orbitals hold 8.01 electrons, and dxy + dx²−y² − (dxz + dyz)/2 − dz² is +0.03, with z along the axis of Vzz; Ir2's d orbitals hold 8.01 electrons, and dxy + dx²−y² − (dxz + dyz)/2 − dz² is +0.03, with z along the axis of Vzz; Ir4's d orbitals hold 8.01 electrons, and dxy + dx²−y² − (dxz + dyz)/2 − dz² is −0.01, with z along the axis of Vzz. These counts move charge from anions to cations, so they compare only between sites with like neighbours, and to about 0.03 electron. A positive imbalance makes Vzz more positive, but uneven p orbitals, which aren't counted, often outweigh it.", "The isomer shift is against Ir metal, from the density at the nucleus by a straight line that is fitted to the measured shifts of 7 sites. So few sites make the known error itself unsure, and five of them are complex ions, which we calculated in salts of our own choice.", "The remaining notes are on the crystal's structure and ground state.", "The ground state's band edges weren't searched for again with spin–orbit coupling, so its gap with that may be too wide."]}, "run_times": {"this_property": ["r²SCAN single point with electric field gradients (24 atoms, 100 k-points): 3.2 min on 4 vCPUs (Intel Xeon).", "r²SCAN single point (24 atoms, 100 k-points): 58 s on 16 vCPUs (AMD EPYC).", "Together these used 28 vCPU-minutes."]}}